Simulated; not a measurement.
{"formula": "BaSn3", "space_group": "P6_3/mmc", "property": "Bader charges", "method": {"name": "r²SCAN, with Bader's analysis of the density", "program": "our DFT code", "known_error": "In our tests on over 100 crystals, our DFT code's and VASP's mean charges of an element differed by 0.01 e in the median, and by about 0.3 e at most, in perchlorates, where our DFT code's match a calculation with all the electrons."}, "notes": ["A Bader charge is not an oxidation state: in a salt it's usually smaller, and in an alloy it also counts how the atoms share the space.", "Our own script averages the atoms' charges, and gives any maximum of the density on a bond between two like atoms of a non-metal or metalloid to those atoms.", "Electrons between the atoms, as in an electride, count as an atom's unless the density has a maximum there.", "The values leave out spin–orbit coupling.", "The remaining notes are on the crystal's structure and ground state.", "r²SCAN puts grey tin, the reference for Sn, about 0.1 eV per atom too far below white tin, the metal (against the real difference in Mehl et al., arXiv:2010.07168). So a metal's formation energy can be about 0.1 eV too high for each Sn atom, as our fit to measured intermetallics also finds, with a wide scatter. That changes its energy above the hull only where elemental Sn is a competing phase."], "caution": "The crystal's structure or ground state is in some doubt; see the notes after the results.", "structure": {"cell": {"a": 7.424, "c": 5.415}, "sites": [["Ba", "2c", "1/3", "2/3", 0.25], ["Sn", "6h", 0.8617, 0.7234, 0.25]], "relaxed_in": "r²SCAN", "starting_structure": "a measured one from the Crystallography Open Database"}, "values": {"mean_charges_e": {"Ba": 1.24, "Sn": -0.41}, "mean_basin_volumes_Å3": {"Ba": 29.2, "Sn": 33.4}}, "ground_state": {"method": "r²SCAN", "program": "our DFT code", "energy_above_hull_meV_per_atom": 28, "magnetic_order": "none"}, "notes_on_the_results": {"notes": ["The remaining notes are on the crystal's structure and ground state.", "Learned potentials relaxed some other structures of this formula and put them higher, and DFT didn't calculate them, so one may still be lower."]}, "run_times": {"this_property": ["Our DFT code, r²SCAN single point with Bader charges (8 atoms, 441 k-points): 14 s on 4 vCPUs (AMD EPYC)."]}}